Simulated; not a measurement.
{"film": "amorphous Al₂O₃", "guest": "Cs", "charge": "+1", "method": "Plane-wave PAW DFT in our DFT code, at Γ, in fixed periodic cells with one added atom of the guest. Many starts were proposed by a learned potential, and r²SCAN found every structure here, with a cutoff of 330 eV, coarse grids and a held total spin. Energies are single points at those structures, with a free spin and the program's search for lower electronic states, in r²SCAN, r²SCAN+rVV10 and PBEsol at 570 eV, and in HSE06 and DD-PBE0 at 510 eV. (The cutoffs are smooth, and the program's warnings quote their upper ends, 10% higher.) Another method may prefer another site, spin or path than r²SCAN's. DD-PBE0 is PBE0 with 1/ε∞ of exact exchange, here 0.36. A full shell with a wide gap was tested for a magnetic state only in r²SCAN. There is no spin–orbit coupling, and no thermal or zero-point term. A cell's highest filled and lowest empty Kohn–Sham levels are given where they lie at the guest, shifted for its images, which can put them outside the gap.", "cells": "The film is modelled by 6 periodic cells, with no surface, which were chosen from 8 for a low energy and a wide gap. First the learned potential PET-MAD-S 1.6 quenched them from the melt at a median rate of about 60 K/ps, with springs to keep hot anions from pairing. r²SCAN, in an earlier build of our DFT code, then aged each by keeping whichever of over 100 local disturbances lowered it, and r²SCAN+rVV10 relaxed it to zero stress. This record uses 4 of them.", "check_against_measurements": "This film and charge haven't been checked. In the method's main check, which it missed, singly charged ions' barriers in SiO₂ and As₂Se₃ were about a quarter too low. Six looser comparisons were from 56% too low to 31% too high, and four disputed or doubtful measurements were missed by factors of 2 to 9.", "known_errors": "Cells' barriers scatter by a median 21% of their mean. A missed chain leaves a barrier too high, and a missed site too low. Searched twice as hard from another seed, 11 barriers under 2.8 eV moved by a mean of 7% (37% at worst). Higher ones are usually too high: 11 moved by a mean of 12% (39% at worst), mostly downwards. The RPA, at r²SCAN's structures, differed from 113 full shells' barriers by a mean of 4%, and VASP's r²SCAN from 14 barriers by 1%. In cells four times as large, 9 barriers at charge +1 moved by a mean of 1.4%, and 3 other saddles weren't found again. Real films have rarer and deeper traps, and other defects, than a few small cells do.", "film_alone": {"atoms_in_a_cell": {"Al": 44, "O": 66}, "density_g_per_cm3": 3.18, "r²SCAN_permittivity_at_Γ_as_a_median_of_three_cells": {"static": 7.99, "optical": 2.79}, "gap_at_Γ_eV": {"r²SCAN": 4.46, "r²SCAN+rVV10": 4.38, "PBEsol": 3.7, "HSE06": 5.53, "DD-PBE0": 7.41}}, "definitions": "A cell's barrier is the highest top on the lowest chain of hops found that takes the guest from its lowest site to a site at least 10 Å away, and counts from the lowest site. The search, in r²SCAN, pulled the guest from the low sites in many directions, ran elastic bands between some of them, converged the saddles that mattered, and relaxed to both sides of each. The other methods were run only at the first site and r²SCAN's one or two highest tops, so they can miss their own highest. It's that atom's own barrier, with no field and no other defect. The charge is the whole cell's, and the barrier has no correction for its images. The film's strain energy is that of its atoms as they stand, with the guest taken away, over the untouched film. Its lasting change compares the last site with the first, each emptied and relaxed. Two of the film's atoms count as bonded up to 0.33 Å over their covalent radii's sum, unless both are Si, Ge, B or P and they share two or more N, O or C neighbours. A bond is listed as broken or made only if their distance also changes by over 0.5 Å, and a metal's contacts with metals, Si or Ge aren't listed.", "this_charge's_mean_energy_over_the_stablest_at_mid-gap_eV": {"r²SCAN": 0.0, "HSE06": 0.0}, "methods_spread_percent_of_r²SCAN's": 7, "methods_agree_on_the_cells'_order": true, "by_cell": {"cell 1": {"search": "4 paths that a learned potential proposed, 249 pulls and 18 bands met 73 sites and 22 converged saddles, in 11,763 force calls, of which the last 4,574 gained little or nothing.", "r²SCAN": {"lowest_site": {"film's_bonds_changed": {"broken": {"Al–O": 2}, "made": {"Al–O": 1}}, "neighbours_Å": "O 2.55, O 2.69, O 2.92, O 2.98, O 3.02, O 3.13, O 3.33, O 3.35, O 3.36, O 3.43, O 3.60", "guest's_Bader_charge_e": 0.82, "cell's_moment_μB": 0, "film's_strain_energy_eV": 1.32, "atoms_within_3.6_Å_of_the_guest_xyz": "O -1.94 1.65 -0.20; O 2.49 -1.00 -0.21; O -1.32 -2.59 0.32; O 2.12 0.39 2.06; O 1.50 1.03 -2.42; O -0.13 -1.52 2.74; Al 2.76 0.04 -1.68; Al -2.74 1.19 1.35; Al 1.89 -2.57 -0.80; O -3.21 -0.50 0.74; O 0.47 -2.78 -1.80; O -1.25 1.22 -2.87; Al -2.61 1.23 -1.75; O -0.10 3.15 -1.25; Al -0.22 -2.97 1.69; O 2.31 2.54 0.11; Al 1.04 -0.27 3.28; Al -1.34 -2.96 -1.44; Al -1.23 3.36 0.15; O 1.37 -3.20 0.87; O -1.69 -1.65 -2.72"}, "highest_top": {"distance_from_the_lowest_site_Å": 2.4, "film's_bonds_changed_since_then": {"broken": {"Al–O": 7}, "made": {"Al–O": 6}}, "neighbours_Å": "O 2.58, O 2.66, O 2.74, O 2.81, Al 2.85, O 2.96, O 2.98, O 3.21, O 3.70", "guest's_Bader_charge_e": 0.8, "cell's_moment_μB": 0, "highest_filled_level": {"over_the_film's_valence_edge_eV": -0.27, "share_on_the_guest": 0.0}, "film's_strain_energy_eV": 5.83, "atoms_within_3.6_Å_of_the_guest_xyz": "O 1.95 1.70 -0.12; O -2.29 -1.34 -0.05; O -0.57 2.28 1.41; O 1.74 0.01 -2.21; Al -0.95 -2.50 -0.96; Al 1.14 2.26 1.40; O 0.75 -2.41 -1.55; O 1.62 0.86 2.35; Al -2.64 -0.27 1.43; Al 3.04 0.16 -0.93; O 3.04 -0.86 0.57; O -1.70 -1.91 -2.39; O -3.25 1.20 0.68"}, "hops": [{"top_eV": 0.19, "neighbours_at_the_top_Å": "O 2.56, O 2.68, O 2.92, O 2.97, O 3.01, O 3.18, O 3.30, O 3.36, O 3.43", "next_site_eV": 0.03, "neighbours_there_Å": "O 2.55, O 2.66, O 2.89, O 2.99, O 3.02, O 3.17, O 3.29, O 3.33, O 3.46", "guest_moves_Å": 0.1, "film's_largest_move_Å": 1.0}, {"top_eV": 5.28, "neighbours_at_the_top_Å": "O 2.58, O 2.66, O 2.74, O 2.81, Al 2.85, O 2.96, O 2.98, O 3.21, O 3.70", "next_site_eV": 0.89, "neighbours_there_Å": "O 2.67, O 2.74, O 2.76, O 2.83, O 2.90, Al 2.91, O 2.91, O 2.92, O 3.03, O 3.05, O 3.10", "guest_moves_Å": 5.2, "film's_largest_move_Å": 0.7}, {"top_eV": 1.09, "neighbours_at_the_top_Å": "O 2.66, O 2.71, O 2.76, O 2.86, Al 2.88, O 2.89, O 2.92, O 2.93, O 3.02, O 3.06", "next_site_eV": 0.92, "neighbours_there_Å": "O 2.67, O 2.71, O 2.77, Al 2.88, O 2.88, O 2.88, O 2.92, O 2.98, O 3.02, O 3.05, O 3.10", "guest_moves_Å": 0.0, "film's_largest_move_Å": 0.8}, {"top_eV": 5.09, "neighbours_at_the_top_Å": "O 2.63, O 2.66, Al 2.73, Al 2.79, O 2.84, O 2.85, O 2.90, O 2.97, O 2.98, O 2.99, O 3.19", "next_site_eV": 0.04, "neighbours_there_Å": "O 2.63, O 2.66, O 2.68, O 2.86, O 2.91, O 3.05, O 3.33, O 3.36, O 3.40", "guest_moves_Å": 5.3, "film's_largest_move_Å": 0.7, "lesser_sites_passed": 2}, {"top_eV": 1.81, "neighbours_at_the_top_Å": "O 2.42, O 2.61, O 2.63, O 2.75, O 3.05, O 3.09, O 3.20, O 3.23, O 3.47", "next_site_eV": 1.47, "neighbours_there_Å": "O 2.48, O 2.67, O 2.67, O 2.72, O 3.17, O 3.20, O 3.25, O 3.28, O 3.47, O 3.55", "guest_moves_Å": 1.0, "film's_largest_move_Å": 1.8}], "film's_bonds_changed_at_the_end": {"broken": {"Al–O": 6}, "made": {"Al–O": 8}}, "lasting_change_in_the_film_eV": -0.02}}, "cell 2": {"search": "6 paths that a learned potential proposed, 209 pulls and 10 bands met 112 sites and 33 converged saddles, in 13,063 force calls, of which the last 5,262 gained little or nothing.", "r²SCAN": {"lowest_site": {"film's_bonds_changed": {"broken": {"Al–O": 17}, "made": {"Al–O": 20}}, "neighbours_Å": "O 2.90, O 2.91, O 2.98, O 3.01, O 3.02, O 3.03, O 3.06, Al 3.12, O 3.21, O 3.30, O 3.52, O 3.66", "guest's_Bader_charge_e": 0.85, "cell's_moment_μB": 0, "film's_strain_energy_eV": 0.83, "atoms_within_3.6_Å_of_the_guest_xyz": "O 0.91 0.72 2.65; O 0.83 -2.62 -0.94; O 2.27 -1.64 1.04; O -0.67 2.66 1.26; O -1.94 2.09 -1.01; O 2.84 -0.29 -1.00; O -2.48 -1.28 -1.26; Al -2.79 0.56 -1.28; O 2.20 2.20 0.78; Al 2.45 -2.02 -0.72; O 1.35 0.65 -2.94; Al -2.34 2.18 0.87; O -3.26 0.69 0.47; O -1.50 0.80 -3.05; O -0.08 -3.26 1.29; O -1.25 -1.23 3.06; Al 3.25 1.36 -0.37"}, "highest_top": {"distance_from_the_lowest_site_Å": 5.0, "film's_bonds_changed_since_then": {"broken": {"Al–O": 23}, "made": {"Al–O": 19}}, "neighbours_Å": "O 2.49, O 2.51, O 2.64, O 2.65, O 2.66, O 2.72, Al 2.72, O 2.88, O 3.19", "guest's_Bader_charge_e": 0.73, "cell's_moment_μB": 0, "highest_filled_level": {"over_the_film's_valence_edge_eV": -0.32, "share_on_the_guest": 0.08}, "film's_strain_energy_eV": 5.14, "atoms_within_3.6_Å_of_the_guest_xyz": "O -1.27 1.48 1.54; O 0.54 -2.14 -1.20; O 2.54 0.65 -0.31; O -0.47 -2.08 1.58; O 0.17 0.15 -2.65; O 0.59 0.38 2.63; Al 1.86 0.41 -1.95; Al 0.35 2.04 1.95; O -2.02 1.69 -1.15; Al -1.26 -0.11 2.62; Al -0.83 -1.83 -2.26; Al 0.62 -2.96 0.46; O -2.28 -0.78 -2.09; Al -1.49 0.90 -2.77; Al -2.46 2.15 0.50; O 2.34 -2.48 0.27; O 1.35 3.05 0.91"}, "hops": [{"top_eV": 4.82, "top_is": "the highest point of a pull or a band, as no saddle converged", "neighbours_at_the_top_Å": "O 2.47, O 2.60, O 2.63, O 2.74, Al 2.76, O 2.81, O 3.09, O 3.15, O 3.24, O 3.41", "next_site_eV": 0.49, "neighbours_there_Å": "O 2.83, O 2.86, O 2.94, O 2.98, Al 3.00, O 3.02, O 3.04, Al 3.10, O 3.16, O 3.22, O 3.33, O 3.63", "guest_moves_Å": 0.3, "film's_largest_move_Å": 1.3, "lesser_sites_passed": 2}, {"top_eV": 6.56, "top_is": "the highest point of a pull or a band, as no saddle converged", "neighbours_at_the_top_Å": "Al 2.38, O 2.44, O 2.58, O 2.81, O 2.92, O 3.01, O 3.24, O 3.39", "next_site_eV": 2.79, "neighbours_there_Å": "O 2.74, O 2.89, O 2.90, O 2.96, O 2.97, O 3.01, O 3.06, O 3.06, Al 3.08, Al 3.08, O 3.15, O 3.24, O 3.40", "guest_moves_Å": 0.4, "film's_largest_move_Å": 1.7}, {"top_eV": 6.13, "top_is": "the highest point of a pull or a band, as no saddle converged", "neighbours_at_the_top_Å": "O 2.43, O 2.55, Al 2.66, O 2.68, O 2.79, O 2.90, O 3.14", "next_site_eV": 2.96, "neighbours_there_Å": "O 2.80, O 2.88, O 2.90, O 2.90, O 3.01, O 3.03, O 3.05, Al 3.07, Al 3.08, O 3.09, O 3.13, Al 3.23, O 3.23, O 3.40", "guest_moves_Å": 0.0, "film's_largest_move_Å": 0.5}, {"top_eV": 6.73, "top_is": "the highest point of a pull or a band, as no saddle converged", "neighbours_at_the_top_Å": "O 2.55, O 2.56, Al 2.71, Al 2.79, O 2.79, O 2.82, O 2.87, O 2.88, Al 2.90, O 2.90, O 2.94, O 3.01, Al 3.05", "next_site_eV": 4.44, "neighbours_there_Å": "O 2.50, O 2.56, O 2.58, Al 2.65, O 2.67, O 2.71, O 2.80, Al 2.90, O 3.06, O 3.29", "guest_moves_Å": 3.1, "film's_largest_move_Å": 2.7, "lesser_sites_passed": 4}, {"neighbours_at_the_top_Å": "O 2.49, O 2.51, O 2.64, O 2.65, O 2.66, O 2.72, Al 2.72, O 2.88, O 3.19", "next_site_eV": 2.59, "neighbours_there_Å": "O 2.56, O 2.59, O 2.63, O 2.79, O 2.88, O 3.01, O 3.11, O 3.43", "guest_moves_Å": 5.2, "film's_largest_move_Å": 0.5}, {"top_eV": 7.96, "neighbours_at_the_top_Å": "O 2.48, O 2.58, O 2.65, Al 2.69, O 2.75, O 2.79, Al 2.83, O 2.90, O 2.94, O 3.01", "next_site_eV": 1.89, "neighbours_there_Å": "O 2.88, O 2.93, O 3.00, O 3.04, O 3.05, O 3.06, O 3.17, O 3.18, Al 3.23, O 3.30, O 3.34, O 3.40", "guest_moves_Å": 8.6, "film's_largest_move_Å": 2.4, "lesser_sites_passed": 7}], "film's_bonds_changed_at_the_end": {"broken": {"Al–O": 21}, "made": {"Al–O": 22}}, "lasting_change_in_the_film_eV": 1.69}}, "cell 3": {"search": "5 paths that a learned potential proposed, 235 pulls and 9 bands met 78 sites and 20 converged saddles, in 9,081 force calls, of which the last 4,670 gained little or nothing.", "r²SCAN": {"lowest_site": {"film's_bonds_changed": {"broken": {"Al–O": 5}, "made": {"Al–O": 6}}, "neighbours_Å": "O 2.63, O 2.69, O 2.82, O 2.94, O 2.95, O 2.99, O 3.01, O 3.02, Al 3.03, O 3.09, O 3.15, O 3.18", "guest's_Bader_charge_e": 0.79, "cell's_moment_μB": 0, "highest_filled_level": {"over_the_film's_valence_edge_eV": -0.23, "share_on_the_guest": 0.0}, "film's_strain_energy_eV": 0.51, "atoms_within_3.6_Å_of_the_guest_xyz": "O -0.30 -1.86 -1.85; O -1.85 0.47 1.91; O 1.88 2.10 -0.02; O 1.13 1.21 2.43; O 1.82 -2.23 0.68; O -0.76 2.53 -1.40; O 2.19 -1.38 -1.53; O -2.93 0.22 -0.69; Al 0.33 3.01 -0.06; Al 1.08 -2.71 -1.00; O 1.46 1.17 -2.47; O -0.38 -1.80 2.55; Al -2.09 -1.31 1.95; O -2.25 -2.20 0.47; Al -0.67 1.68 2.67; O -0.60 2.92 1.39; Al -0.20 1.73 -2.90; Al -1.78 -2.67 -1.16; Al 3.24 -1.11 -0.01; Al -3.25 0.88 0.85; Al 1.79 -0.50 -3.00; Al 2.68 1.74 1.61"}, "highest_top": {"distance_from_the_lowest_site_Å": 6.9, "film's_bonds_changed_since_then": {"broken": {"Al–O": 11}, "made": {"Al–O": 13}}, "neighbours_Å": "O 2.56, O 2.57, O 2.69, O 2.79, O 2.81, Al 2.93, O 2.97, O 3.14", "guest's_Bader_charge_e": 0.78, "cell's_moment_μB": 0, "highest_filled_level": {"over_the_film's_valence_edge_eV": 0.06, "share_on_the_guest": 0.05}, "film's_strain_energy_eV": 4.91, "atoms_within_3.6_Å_of_the_guest_xyz": "O -0.26 1.90 1.69; O -0.04 1.52 -2.07; O 0.91 -2.54 -0.11; O 2.74 0.28 0.45; O -1.16 -1.80 1.82; Al -0.47 -0.65 2.82; O -2.63 0.07 -1.38; Al -0.66 -2.86 0.53; Al -1.44 0.49 -2.62; O 1.88 -0.52 -2.47; O 1.23 -0.32 2.94; O -1.74 -2.56 -0.90; Al 3.03 -0.68 -1.03; Al -1.58 2.79 0.90; O -0.85 -1.13 -3.11; Al 1.61 1.30 -2.73"}, "hops": [{"top_eV": 2.45, "neighbours_at_the_top_Å": "O 2.63, O 2.81, O 2.88, O 2.90, O 2.92, O 2.98, O 3.01, Al 3.04, O 3.06, Al 3.07, O 3.09, Al 3.11, O 3.16", "next_site_eV": 0.85, "neighbours_there_Å": "O 2.56, O 2.83, O 2.86, O 2.88, O 2.90, O 2.93, O 2.99, Al 3.01, O 3.13, Al 3.14, O 3.23, O 3.25, O 3.37", "guest_moves_Å": 0.4, "film's_largest_move_Å": 2.3}, {"top_eV": 3.83, "neighbours_at_the_top_Å": "O 2.53, O 2.55, Al 2.60, O 2.60, O 2.66, O 2.80, O 2.80, O 3.10", "next_site_eV": 2.22, "neighbours_there_Å": "O 2.59, O 2.66, O 2.71, O 2.80, O 2.92, O 2.92, O 2.92, O 3.13, O 3.20", "guest_moves_Å": 4.7, "film's_largest_move_Å": 1.9, "lesser_sites_passed": 3}, {"top_eV": 3.19, "neighbours_at_the_top_Å": "O 2.64, O 2.68, O 2.71, O 2.76, O 2.92, O 2.93, O 2.98, O 2.99, O 3.19, O 3.20", "next_site_eV": 2.08, "neighbours_there_Å": "O 2.64, O 2.70, O 2.73, O 2.74, O 2.80, O 2.94, O 2.97, O 3.02, O 3.17, O 3.20", "guest_moves_Å": 0.2, "film's_largest_move_Å": 1.7}, {"top_eV": 4.7, "neighbours_at_the_top_Å": "O 2.43, O 2.48, O 2.56, O 2.99, O 3.04, O 3.04, O 3.26, O 3.32, O 3.35", "next_site_eV": 3.64, "neighbours_there_Å": "O 2.51, O 2.64, O 2.67, O 2.69, O 2.73, Al 2.76, O 2.91, O 3.04, O 3.11", "guest_moves_Å": 4.6, "film's_largest_move_Å": 1.8, "lesser_sites_passed": 5}, {"top_eV": 4.71, "neighbours_at_the_top_Å": "O 2.56, O 2.57, O 2.69, O 2.79, O 2.81, Al 2.93, O 2.97, O 3.14", "next_site_eV": 2.5, "neighbours_there_Å": "O 2.63, O 2.67, O 2.70, O 2.81, Al 2.84, O 2.90, O 2.91, O 2.97, O 3.03, O 3.10", "guest_moves_Å": 1.3, "film's_largest_move_Å": 1.8, "lesser_sites_passed": 1}, {"top_eV": 3.56, "neighbours_at_the_top_Å": "O 2.53, O 2.60, O 2.73, O 2.75, O 2.82, Al 2.98, Al 2.99, O 3.06, O 3.11, O 3.12", "next_site_eV": 1.14, "neighbours_there_Å": "O 2.66, O 2.83, O 2.89, Al 2.93, O 2.95, O 2.98, O 2.99, O 3.02, Al 3.04, O 3.08, Al 3.14", "guest_moves_Å": 3.7, "film's_largest_move_Å": 0.9}], "film's_bonds_changed_at_the_end": {"broken": {"Al–O": 12}, "made": {"Al–O": 12}}, "lasting_change_in_the_film_eV": 0.93}}, "cell 4": {"search": "7 paths that a learned potential proposed, 280 pulls and 7 bands met 86 sites and 37 converged saddles, in 11,266 force calls, of which the last 5,046 gained little or nothing.", "r²SCAN": {"lowest_site": {"film's_bonds_changed": "none", "neighbours_Å": "O 2.67, O 2.75, O 2.85, O 2.92, O 2.95, O 3.04, O 3.08, O 3.09, O 3.13, O 3.19, O 3.55, O 3.55", "guest's_Bader_charge_e": 0.81, "cell's_moment_μB": 0, "film's_strain_energy_eV": 0.66, "atoms_within_3.6_Å_of_the_guest_xyz": "O -0.96 0.34 -2.47; O 0.63 2.29 1.40; O -2.06 -1.68 1.02; O 2.38 -1.51 -0.75; O -0.13 -2.31 -1.83; O -1.95 1.40 1.86; O 0.58 -2.87 0.95; O 2.07 -0.54 2.24; O 2.89 1.02 0.65; Al 3.00 -0.71 0.73; Al 1.18 -2.86 -0.74; O -0.78 -1.05 2.91; Al -2.66 0.31 -1.78; Al -2.34 -0.33 2.19; Al 1.92 1.29 2.26; Al -0.84 -2.64 2.04; Al 0.60 3.43 0.10; Al -0.65 2.22 2.65; O 0.17 3.12 -1.68; O 2.81 0.87 -1.99; Al -0.58 2.02 -2.88"}, "highest_top": {"distance_from_the_lowest_site_Å": 8.4, "film's_bonds_changed_since_then": {"broken": {"Al–O": 7}, "made": {"Al–O": 10}}, "neighbours_Å": "O 2.49, O 2.50, O 2.71, O 2.72, O 2.86, O 3.06", "guest's_Bader_charge_e": 0.79, "cell's_moment_μB": 0, "film's_strain_energy_eV": 5.4, "atoms_within_3.6_Å_of_the_guest_xyz": "O -1.03 0.42 2.23; O 1.80 -1.34 -1.10; O -0.07 0.32 -2.69; O -2.28 1.47 -0.25; O 1.97 -0.83 1.89; Al 0.56 -1.38 -2.50; Al 0.50 -0.48 2.94; Al -2.67 0.62 1.31; O 0.59 2.70 -1.32; Al 2.93 -1.08 0.35; Al -1.17 2.79 -0.90; Al 1.01 1.70 -2.77; O -3.04 -1.15 1.02; O -3.00 -0.74 -1.61; Al -2.83 1.03 -1.92"}, "hops": [{"top_eV": 0.2, "neighbours_at_the_top_Å": "O 2.66, O 2.74, O 2.90, O 2.94, O 3.00, O 3.02, O 3.08, O 3.12, O 3.15, O 3.23, O 3.42, O 3.51", "next_site_eV": 0.02, "neighbours_there_Å": "O 2.67, O 2.75, O 2.97, O 2.99, O 3.00, O 3.04, O 3.05, O 3.20, O 3.27, O 3.31, O 3.32, O 3.42", "guest_moves_Å": 0.2, "film's_largest_move_Å": 0.9}, {"top_eV": 0.34, "neighbours_at_the_top_Å": "O 2.68, O 2.74, O 2.98, O 3.00, O 3.02, O 3.02, O 3.06, O 3.26, O 3.35, O 3.36, O 3.38", "next_site_eV": 0.07, "neighbours_there_Å": "O 2.71, O 2.74, O 2.97, O 3.00, O 3.06, O 3.08, O 3.09, O 3.32, O 3.34, O 3.42, O 3.46", "guest_moves_Å": 0.1, "film's_largest_move_Å": 1.3}, {"top_eV": 5.93, "neighbours_at_the_top_Å": "O 2.43, O 2.46, O 2.58, O 2.65, O 2.69, Al 2.70, O 2.77, O 2.79, O 2.93", "next_site_eV": 4.06, "neighbours_there_Å": "O 2.69, O 2.75, O 2.79, Al 2.79, O 2.90, O 2.90, O 2.92, O 2.94, O 3.02, O 3.03, O 3.10, O 3.18", "guest_moves_Å": 6.0, "film's_largest_move_Å": 2.3, "lesser_sites_passed": 2}, {"top_eV": 4.32, "neighbours_at_the_top_Å": "O 2.79, O 2.82, O 2.84, O 2.84, O 2.88, O 2.88, Al 2.89, O 2.96, Al 3.02, O 3.09, O 3.12, O 3.23", "next_site_eV": 3.51, "neighbours_there_Å": "O 2.76, O 2.76, O 2.77, O 2.80, O 2.83, O 2.83, O 2.88, Al 2.93, Al 3.00, O 3.13, O 3.30, O 3.37", "guest_moves_Å": 0.6, "film's_largest_move_Å": 1.2}, {"top_eV": 4.19, "neighbours_at_the_top_Å": "O 2.71, O 2.78, O 2.79, O 2.83, O 2.88, Al 2.91, O 2.92, O 2.93, Al 3.04, O 3.10, O 3.20", "next_site_eV": 3.88, "neighbours_there_Å": "O 2.74, O 2.79, O 2.82, O 2.82, O 2.84, O 2.86, Al 2.92, Al 2.93, Al 3.02, O 3.05, O 3.12, O 3.16", "guest_moves_Å": 0.2, "film's_largest_move_Å": 1.2, "lesser_sites_passed": 1}, {"top_eV": 6.11, "neighbours_at_the_top_Å": "O 2.49, O 2.50, O 2.71, O 2.72, O 2.86, O 3.06", "next_site_eV": 2.7, "neighbours_there_Å": "O 2.67, O 2.79, O 2.85, O 2.92, O 3.13, O 3.14, O 3.18, O 3.21, O 3.33, O 3.35", "guest_moves_Å": 4.4, "film's_largest_move_Å": 0.8}], "film's_bonds_changed_at_the_end": {"broken": {"Al–O": 7}, "made": {"Al–O": 10}}, "lasting_change_in_the_film_eV": 3.04}}}, "doubts": ["Some of these results are doubtful; see the notes after them."], "notes_on_the_results": {"doubts": ["In cell 2 the guest leaves the film damaged, so a lower way probably exists, which may be a collective one.", "In cell 3 the guest leaves the film damaged, so a lower way probably exists, which may be a collective one.", "In cell 4 the guest leaves the film damaged, so a lower way probably exists, which may be a collective one."]}, "run_times": ["further relaxations at one charge, in r²SCAN at the searches' cutoff, in our DFT code, 4 runs (111 atoms): 412 to 487 s each on 8 vCPUs (AMD EPYC, Intel Xeon).", "a stretch of the search for hops, in r²SCAN at the searches' cutoff, in our DFT code, 11 runs (111 atoms): 5 to 7,729 s each on 16 vCPUs (AMD EPYC, Intel Xeon, Intel Xeon 6975P-C).", "searches for saddles and their ends with a learned potential, and not DFT, 8 runs (111 atoms): 198 to 761 s each on one shared H100.", "saddles from proposed paths, in r²SCAN at the searches' cutoff, in our DFT code, 4 runs (111 atoms): 1,435 to 4,562 s each on 8 vCPUs (AMD EPYC 9755, Intel Xeon).", "single points in r²SCAN, with the search for lower states, in our DFT code, 16 runs (110 to 111 atoms): 76 to 660 s each on 8 vCPUs (AMD EPYC, AMD EPYC 9755, Intel Xeon).", "single points in r²SCAN, then r²SCAN+rVV10, then PBEsol, with the search for lower states, in our DFT code, 12 runs (111 atoms): 54 to 80 s each on 8 vCPUs (AMD EPYC, AMD EPYC 9755, Intel Xeon).", "single points in HSE06, then DD-PBE0, with the search for lower states, in our DFT code, 12 runs (111 atoms): 79 to 259 s each on 16 vCPUs (AMD EPYC, Intel Xeon).", "relaxations of the film with the guest taken out, in r²SCAN at the searches' cutoff, in our DFT code, 4 runs (110 atoms): 338 to 765 s each on 4 vCPUs (Intel Xeon)."]}